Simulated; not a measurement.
{"material": "amorphous SiO₂/largely crystalline HfO₂ with an oxide layer of 75% Ba and 25% Ga", "family": "dipole layers between amorphous silica and largely crystalline hafnia", "design": {"dopant": "Ba", "codopant": "Ga", "share": 25}, "added_cations_1e14_per_cm2": {"Ba": 5.44, "Ga": 1.81}, "method": "Learned potentials made this structure. NEP89 quenched the two films, and PET-MAD relaxed them, and then, with every mass set to 25 u, melted the middle of the stack at 5000 K, held it at 3200 K for 4.5 ps, cooled it to 1400 K in 9 ps and then to 100 K, and relaxed it. r²SCAN at 500 eV (PAW, Γ point, dipole correction) then relaxed it for up to 12 steps, towards 0.12 eV/Å. Atoms tagged 0 stayed where the potentials put them, and those tagged 2 moved as one body. The undoped stacks' and crystalline oxides' values were calculated beforehand in the DFT code, with the same PAW files. A threshold shift is the vacuum step of a blank, which is the same stack with a layer of HfO₂, less this stack's.", "check_against_measurements": "This method missed its check: for six elements, differences between mean shifts were 0.32 V off, where 0.25 was allowed and predicting no change gives 0.44. That supports a large change's direction, and not its size. The other quantities are unchecked. No measured shift was compared for Ba. No measured shift was compared for Ga.", "limits": "There is no silicon channel, gate metal or fixed charge, and the layer was put at the interface by hand. The potentials have no explicit long-range electrostatics. PET-MAD's energies favour large dipoles more than r²SCAN's do, so it probably exaggerates differences between layers. The slab's free faces can set its gap. The melt's height is fixed by an assumed volume for each oxide, which the added thickness mostly repeats.", "note": "This is one small glass. Its step scatters from glass to glass by 0.6 to 1.2 V, depending on the layer, so only the mean of many is a prediction. A state's shares are as the DFT code divides it among the atoms, and another division would give other shares.", "zero_of_the_shifts": "The blank only adds HfO₂ to HfO₂, which should shift nothing, yet its vacuum step lies 0.26 ± 0.05 V from that of the stack with no layer, for an unknown cause. So the zero of these shifts is unsure by about that much, and those from the blank were mostly more negative than the measured ones.", "threshold_shift_of_all_cells_V": {"mean": -0.986, "standard_error": 0.088, "cells": 128, "mean_from_the_stack_with_no_layer": -0.721}, "r2SCAN": {"vacuum_step_hafnia_less_silica_eV": 0.313, "slab_gap_eV": 3.715, "highest_filled_state_shares": {"O": 0.94, "Si": 0.0, "Hf": 0.01, "Ba": 0.03, "Ga": 0.02}, "lowest_empty_state_shares": {"O": 0.68, "Si": 0.25, "Hf": 0.01, "Ba": 0.05, "Ga": 0.01}, "threshold_shift_V": -1.897, "largest_force_left_eV_per_angstrom": 0.076, "dopants": {"Ba": {"effective_coordination_number": 5.77, "oxygen_bond_angstrom": 2.702, "share_of_its_oxygens_on_Si": 0.44, "share_of_its_oxygens_on_Hf": 0.56}, "Ga": {"effective_coordination_number": 3.95, "oxygen_bond_angstrom": 1.87, "share_of_its_oxygens_on_Si": 0.29, "share_of_its_oxygens_on_Hf": 0.57}}, "Si_O_Si_bridges": 43, "oxygens_on_one_Si": 10, "O_O_bonds": 0}, "structure_from_the_learned_potentials": {"cell_angstrom": [10.5, 10.5, 29.0], "elements": "O O Si O O O O Si O O O Si O O O Si O Si Si O O O O O O O Si O Si Si O O O Si O O Si O Si O Si O O O O Si O O Si O Si O O O O Si O O Si O O Si Si O O Si Si O Si Si O O O Hf O Hf O Hf Hf Hf Hf Hf O O O O O Hf O O O O O O O Hf O Hf O Hf O Hf O O Hf O Hf O Hf O O O Hf O O O O Hf O O O O O Hf O Hf Hf O O O Hf O Hf O O O O Hf O Hf O O O O O O O Ba Ba Ba O O O Ba Ba O Ga Ga O O Ba", "tags": "01110110011110011111010011011001010100000110011000001100011110110000110111122212122222121112121122212221112212111122212212121121121111112222212111111111111111111", "positions_angstrom": [[8.967, 6.445, 8.164], [9.95, 0.537, 12.715], [2.421, 3.345, 11.781], [5.044, 6.897, 9.638], [9.405, 0.626, 8.05], [8.182, 6.129, 12.45], [9.202, 4.902, 10.357], [9.169, 3.607, 6.295], [5.308, 5.463, 5.336], [4.57, 5.687, 16.108], [6.978, 7.514, 14.448], [7.449, 7.494, 12.932], [2.712, 9.441, 9.593], [7.286, 8.563, 7.927], [1.901, 3.538, 7.577], [0.772, 0.703, 11.778], [8.376, 0.122, 10.706], [2.083, 4.345, 8.949], [9.526, 10.48, 9.535], [1.487, 9.758, 11.952], [4.008, 9.13, 7.416], [3.652, 4.749, 9.149], [6.119, 5.39, 7.769], [0.86, 5.498, 8.837], [3.957, 10.462, 11.544], [7.52, 0.347, 13.496], [3.455, 10.267, 8.412], [6.921, 3.915, 11.697], [2.874, 9.28, 11.212], [6.698, 5.622, 6.217], [3.082, 10.198, 5.254], [0.312, 0.714, 10.209], [2.336, 0.606, 7.588], [8.47, 10.345, 12.353], [7.866, 4.524, 5.87], [1.725, 1.913, 12.246], [9.377, 0.523, 6.423], [7.292, 7.122, 5.861], [1.704, 3.716, 5.974], [3.676, 7.601, 5.121], [1.979, 0.696, 5.993], [8.55, 8.671, 12.489], [6.016, 7.621, 12.09], [3.804, 6.419, 7.301], [4.608, 0.813, 8.935], [3.296, 4.786, 16.411], [5.892, 1.608, 11.224], [8.884, 2.026, 5.97], [8.414, 7.812, 8.838], [9.402, 3.874, 7.88], [4.685, 5.792, 8.492], [0.396, 0.261, 5.845], [1.815, 3.476, 10.265], [1.796, 4.526, 12.685], [2.661, 4.949, 5.411], [9.754, 5.168, 8.785], [0.123, 4.007, 5.612], [9.448, 3.976, 12.917], [5.634, 2.94, 12.187], [3.006, 7.796, 11.724], [7.567, 7.42, 10.14], [7.172, 8.71, 6.293], [8.411, 4.614, 11.849], [4.063, 3.372, 11.783], [8.358, 9.813, 5.924], [4.127, 9.036, 5.8], [3.829, 6.07, 5.718], [2.122, 2.226, 5.417], [6.033, 7.859, 10.474], [5.134, 0.395, 10.489], [5.762, 9.239, 5.628], [9.629, 8.83, 9.278], [3.888, 1.6, 20.159], [7.242, 3.009, 18.459], [9.584, 1.784, 18.305], [3.889, 9.354, 22.344], [0.387, 5.472, 23.824], [2.136, 1.517, 23.448], [3.988, 8.303, 18.275], [7.384, 4.11, 22.354], [5.626, 5.737, 19.787], [2.137, 6.769, 23.452], [9.127, 5.52, 21.873], [7.389, 7.917, 23.879], [9.125, 0.269, 21.861], [0.387, 7.915, 23.875], [3.898, 9.54, 20.172], [0.386, 4.106, 22.35], [7.417, 9.577, 20.266], [3.837, 3.222, 16.478], [5.452, 1.818, 18.269], [5.64, 8.239, 22.064], [2.815, 10.085, 17.982], [2.136, 5.519, 21.869], [0.136, 3.51, 16.028], [0.504, 4.62, 14.321], [7.384, 2.664, 23.877], [7.386, 9.355, 22.345], [9.133, 2.993, 22.061], [9.091, 5.727, 19.663], [9.136, 8.239, 22.061], [0.385, 9.354, 22.346], [7.381, 0.222, 23.819], [1.898, 2.123, 18.631], [7.353, 8.236, 18.707], [2.29, 7.269, 18.092], [9.132, 1.519, 23.447], [5.635, 2.993, 22.063], [2.278, 0.392, 19.719], [5.638, 5.521, 21.871], [5.775, 9.592, 18.247], [5.647, 4.318, 18.34], [0.305, 3.336, 18.096], [5.763, 7.085, 18.137], [3.888, 0.22, 23.818], [2.138, 2.99, 22.058], [0.387, 2.663, 23.87], [9.066, 0.289, 19.601], [5.634, 0.27, 21.859], [3.887, 7.914, 23.875], [7.375, 4.301, 20.211], [2.137, 8.24, 22.06], [7.388, 6.86, 20.18], [5.638, 6.768, 23.457], [3.93, 6.885, 19.922], [3.86, 3.028, 18.69], [5.634, 1.515, 23.448], [10.49, 6.439, 14.351], [3.842, 4.363, 20.215], [0.378, 0.222, 23.817], [5.6, 0.442, 19.751], [7.408, 1.541, 19.825], [2.094, 5.957, 19.648], [3.948, 8.654, 16.133], [8.637, 6.896, 17.913], [0.416, 10.076, 20.081], [7.383, 5.473, 23.835], [9.135, 6.77, 23.457], [3.883, 2.662, 23.877], [3.887, 4.106, 22.351], [2.134, 0.267, 21.865], [4.409, 0.791, 15.451], [3.886, 5.472, 23.826], [0.426, 4.29, 19.944], [8.709, 9.665, 17.963], [0.278, 6.818, 19.745], [6.969, 2.687, 16.36], [0.375, 7.119, 11.858], [9.637, 1.192, 15.412], [6.366, 9.813, 15.648], [1.223, 10.297, 15.61], [8.917, 4.303, 18.131], [2.459, 4.658, 17.912], [7.156, 5.484, 16.122], [3.926, 7.044, 14.073], [5.654, 2.913, 13.785], [2.964, 10.299, 16.082], [5.276, 2.41, 15.541], [2.224, 5.154, 15.28], [5.861, 9.45, 10.22], [0.293, 8.061, 16.883]]}, "structure_after_r2SCAN": {"cell_angstrom": [10.5, 10.5, 29.0], "elements": "O O Si O O O O Si O O O Si O O O Si O Si Si O O O O O O O Si O Si Si O O O Si O O Si O Si O Si O O O O Si O O Si O Si O O O O Si O O Si O O Si Si O O Si Si O Si Si O O O Hf O Hf O Hf Hf Hf Hf Hf O O O O O Hf O O O O O O O Hf O Hf O Hf O Hf O O Hf O Hf O Hf O O O Hf O O O O Hf O O O O O Hf O Hf Hf O O O Hf O Hf O O O O Hf O Hf O O O O O O O Ba Ba Ba O O O Ba Ba O Ga Ga O O Ba", "tags": "01110110011110011111010011011001010100000110011000001100011110110000110111122212122222121112121122212221112212111122212212121121121111112222212111111111111111111", "positions_angstrom": [[8.967, 6.445, 8.164], [9.952, 0.486, 12.634], [2.439, 3.29, 11.659], [5.054, 6.894, 9.628], [9.405, 0.626, 8.05], [8.245, 6.061, 12.36], [9.222, 4.867, 10.308], [9.169, 3.607, 6.295], [5.308, 5.463, 5.336], [4.653, 5.351, 15.861], [7.127, 7.36, 14.38], [7.537, 7.423, 12.859], [2.73, 9.444, 9.593], [7.286, 8.563, 7.927], [1.901, 3.538, 7.577], [0.798, 0.661, 11.749], [8.389, 0.075, 10.622], [2.075, 4.342, 8.938], [9.57, 10.445, 9.501], [1.531, 9.734, 11.941], [4.008, 9.13, 7.416], [3.632, 4.775, 9.156], [6.119, 5.39, 7.769], [0.86, 5.498, 8.837], [3.999, 10.46, 11.53], [7.47, 0.288, 13.322], [3.455, 10.267, 8.412], [6.898, 3.944, 11.539], [2.919, 9.275, 11.21], [6.698, 5.622, 6.217], [3.082, 10.198, 5.254], [0.359, 0.658, 10.175], [2.336, 0.606, 7.588], [8.486, 10.29, 12.253], [7.866, 4.524, 5.87], [1.726, 1.899, 12.216], [9.377, 0.523, 6.423], [7.292, 7.122, 5.861], [1.704, 3.716, 5.974], [3.676, 7.601, 5.121], [1.979, 0.696, 5.993], [8.624, 8.616, 12.426], [6.078, 7.596, 12.068], [3.804, 6.419, 7.301], [4.608, 0.813, 8.935], [3.381, 4.439, 16.111], [5.955, 1.598, 11.129], [8.884, 2.026, 5.97], [8.414, 7.812, 8.838], [9.402, 3.874, 7.88], [4.685, 5.792, 8.492], [0.396, 0.261, 5.845], [1.836, 3.331, 10.144], [1.781, 4.539, 12.431], [2.661, 4.949, 5.411], [9.754, 5.168, 8.785], [0.123, 4.007, 5.612], [9.414, 3.818, 12.784], [5.664, 2.929, 12.056], [3.082, 7.781, 11.671], [7.576, 7.407, 10.126], [7.172, 8.71, 6.293], [8.418, 4.549, 11.754], [4.075, 3.316, 11.669], [8.358, 9.813, 5.924], [4.127, 9.036, 5.8], [3.829, 6.07, 5.718], [2.122, 2.226, 5.417], [6.047, 7.85, 10.46], [5.161, 0.379, 10.462], [5.762, 9.239, 5.628], [9.663, 8.802, 9.227], [4.038, 1.231, 19.778], [7.409, 2.664, 18.115], [9.748, 1.454, 17.994], [4.047, 8.99, 21.939], [0.545, 5.109, 23.419], [2.294, 1.154, 23.042], [4.14, 7.941, 17.89], [7.542, 3.746, 21.949], [5.779, 5.39, 19.393], [2.295, 6.406, 23.047], [9.285, 5.157, 21.467], [7.547, 7.554, 23.474], [9.283, -0.094, 21.456], [0.545, 7.552, 23.469], [4.035, 9.18, 19.762], [0.544, 3.743, 21.944], [7.58, 9.212, 19.86], [3.925, 2.882, 16.17], [5.597, 1.457, 17.877], [5.798, 7.876, 21.658], [2.923, 9.71, 17.58], [2.294, 5.156, 21.463], [0.267, 3.145, 15.722], [0.539, 4.363, 14.122], [7.542, 2.301, 23.471], [7.544, 8.992, 21.939], [9.291, 2.63, 21.655], [9.251, 5.393, 19.283], [9.294, 7.876, 21.655], [0.544, 8.991, 21.94], [7.539, -0.141, 23.413], [2.034, 1.755, 18.282], [7.508, 7.877, 18.305], [2.471, 6.875, 17.685], [9.29, 1.156, 23.041], [5.793, 2.63, 21.657], [2.417, 0.02, 19.328], [5.796, 5.158, 21.465], [5.907, 9.229, 17.886], [5.806, 3.954, 17.966], [0.476, 3.009, 17.782], [5.93, 6.729, 17.74], [4.046, -0.144, 23.412], [2.296, 2.627, 21.652], [0.545, 2.3, 23.464], [9.209, -0.067, 19.232], [5.792, -0.093, 21.453], [4.045, 7.551, 23.469], [7.534, 3.953, 19.816], [2.295, 7.877, 21.655], [7.543, 6.515, 19.787], [5.796, 6.405, 23.052], [4.096, 6.545, 19.536], [4.0, 2.657, 18.344], [5.793, 1.152, 23.042], [10.501, 6.167, 14.281], [3.995, 4.024, 19.82], [0.537, -0.141, 23.412], [5.749, 0.086, 19.367], [7.548, 1.182, 19.451], [2.252, 5.621, 19.284], [4.101, 8.354, 15.752], [8.806, 6.557, 17.536], [0.561, 9.687, 19.664], [7.542, 5.11, 23.429], [9.294, 6.407, 23.051], [4.042, 2.299, 23.471], [4.045, 3.743, 21.946], [2.292, -0.096, 21.459], [4.474, 0.539, 15.033], [4.045, 5.109, 23.421], [0.569, 3.96, 19.603], [8.822, 9.375, 17.546], [0.438, 6.483, 19.343], [7.132, 2.325, 16.016], [0.47, 7.075, 11.906], [9.7, 0.806, 15.335], [6.443, 9.622, 15.42], [1.346, 9.944, 15.213], [9.076, 3.963, 17.76], [2.532, 4.286, 17.584], [7.289, 5.135, 15.779], [4.063, 6.678, 13.838], [5.719, 2.954, 13.644], [3.081, 9.98, 15.687], [5.394, 2.12, 15.28], [2.33, 4.808, 14.97], [5.875, 9.431, 10.188], [0.446, 7.783, 16.624]]}, "run_times": ["melt and quench of 2 cells with the learned potential PET-MAD, 64 runs (161 atoms): 2,061 to 5,702 s each on 4 vCPUs (AMD EPYC, Intel Xeon).", "r²SCAN relaxation, 128 runs (161 atoms): 118 to 1,322 s each on 16 vCPUs (AMD EPYC, Intel Xeon).", "HSE06 single point, 4 runs (161 atoms): 533 to 965 s each on 16 vCPUs (AMD EPYC, Intel Xeon)."]}